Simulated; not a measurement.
{"formula": "InGaN2", "space_group": "I-42d", "property": "point defect", "of": {"defect": "Ga vacancy"}, "method": {"name": "r²SCAN supercell at one k-point, searched from several starting structures in PBEsol, corrected for its size, and set against HSE06's band edges", "program": "VASP 6.6.1, with our DFT code for the band edges and the permittivity, and pydefect 0.10.1 for the correction", "known_error": "This sort of defect wasn't checked systematically, but donors' levels deeper than 0.1 eV were 0.4 eV from measured ones on average, and anion vacancies' 0.6 eV; formation energies were 0.5 eV off for Schottky and Frenkel pairs, nearly all in halides, and a like calculation of neutral oxygen vacancies was 0.8 eV off."}, "notes": ["Charges from +3 to −3 were calculated, in a supercell of 64 atoms whose images lie 9.5 Å apart. There, at one mean-value k-point, away from Γ, VASP relaxed 44 defect structures with PBEsol, and then, with r²SCAN, the best at each charge that the defect held. A relaxation stops, often at its first step in the second functional, once it is predicted to gain under 4 meV more in the first or 8 meV in the second, and that gain is counted. One that runs out of steps may have up to 50 meV left. The size correction (after Kumagai and Oba) uses a static permittivity of 12.0 to 12.3 by axis.", "At a charge of −1 or above, the vacancy's holes can bond the anions around it in many ways. So further starting structures brought those anions together, or moved one towards the empty site. The most promising new structures, if any, were also relaxed in r²SCAN, and count where it finds them clearly lower. A still lower one isn't ruled out."], "caution": "Some of these results are doubtful; see the notes after them.", "values": {"host_band_gap_eV": 1.5, "stable_charges": [3, 1, 0], "transition_levels": [{"charges": "+3/+1", "above_valence_band_eV": 0.77, "below_conduction_band_eV": 0.73}, {"charges": "+1/0", "above_valence_band_eV": 1.49, "below_conduction_band_eV": 0.01, "kind": "shallow donor"}], "formation_energy_with_fermi_level_at_valence_band_top_eV": {"+3": 2.94, "+2": 3.85, "+1": 4.47, "0": 5.96}, "formation_energy_with_fermi_level_in_mid_gap_eV": 5.18, "growth_for_these_energies": {"chemical_potentials_from_elements_at_0_K_eV": {"Ga": -1.11}, "in_equilibrium_with": ["the phases into which the crystal would decompose, in its place", "elemental In", "solid GaN from the Materials Project", "solid InN from the Materials Project"]}, "capture_of_a_carrier": {"charge_before": 2, "captures": "electron", "zero_phonon_line_eV": 0.87, "relaxation_energy_eV": 0.98, "mean_phonon_energy_meV": null, "huang_rhys_factor": null, "classical_barrier_to_nonradiative_capture_eV": null, "emission_peak_if_radiative_eV": null, "emission_width_at_300_K_eV": null}}, "structure": {"cell": {"a": 4.771, "c": 9.364}, "sites": [["In", "4a", 0, 0, 0], ["Ga", "4b", 0, 0, 0.5], ["N", "8d", 0.2863, 0.25, 0.125]], "relaxed_in": "r²SCAN", "starting_structure": "a calculated one from the Alexandria database"}, "ground_state": {"method": "r²SCAN", "program": "our DFT code", "energy_above_hull_meV_per_atom": 33, "magnetic_order": "none"}, "notes_on_the_results": {"notes": ["Aligned by the mean electrostatic potential, HSE06's valence-band top lies 0.52 eV below r²SCAN's, and its conduction-band bottom 0.20 eV above r²SCAN's, whose gap is 0.78 eV with the supercell's settings. Unless it is said below, a deep level stays put while those edges move, so its depth changes by that edge's shift.", "The level (+3/+1) takes more than one electron at once (negative U), and there the charge +2 lies 0.14 eV higher. The level (+1/0) is shallow: no deeper state of its electron was found by a search that began in PBEsol, and a hydrogen-like model with a calculated band mass of 0.11 free-electron masses binds it by roughly 0.01 eV.", "At a charge of +1, one N atom nearby moves 2.1 Å, into the empty site, and then has 2 N at 1.28 to 1.39 Å, while one other N atom moves 2.1 Å towards the site, and 4 atoms have between them formed 3 N–N bonds of 1.28 to 1.41 Å. At a charge of +3, one N atom nearby moves 2.5 Å, into the empty site, and then has 3 N at 1.38 Å.", "By these energies the crystal can't form from N₂ at 1000 K and 1 bar (−1.03 eV for N), so, of the growths that its competing phases allow, the one that needs the least of that gas is taken, whether or not it is the best. These energies put the crystal 33 meV per atom above its competing phases of other formulas, so it is taken as level with them, which narrows the chemical potentials' range or fixes them.", "At a charge of +2 the defect can capture an electron from the conduction-band bottom, which frees 0.87 eV. The atoms then rearrange, by 15.2 amu^½ Å in mass-weighted distance, and give 0.98 eV to phonons, which is more than that, so it gives off no light. Of that relaxation, 0.07 eV is the correction for the cell's size, mostly for the ions' polarisation beyond it. The motion and its forces are only those within the cell. An atom moves by 1.5 Å or more, so that distance is too long if a like site lies nearer. By the forces that set off that motion, the phonons' mean energy is 25 meV, and so the Huang–Rhys factor is 39. The two states' parabolas cross 0.00 eV up, which is the classical barrier to capture without light. Any error in HSE06's gap passes into these energies. This capture is at the level (+2/+1), 0.63 eV above the valence-band top and 0.87 eV below the conduction-band bottom. That isn't among the levels above, since the state at a charge of +2 misses being stable by 0.14 eV where it comes nearest. In that state, with one unpaired electron and 46% of the atoms' spin on one N, one N atom nearby moves 2.5 Å, into the empty site, and then has 3 N at 1.43 Å. One pair of parabolas doesn't describe so long a move, so the phonons' energy, the Huang–Rhys factor and the barrier can't be trusted. In our tests in GaN, this method's emission peaks were 0.15 to 0.9 eV too low.", "With the Fermi level at the valence-band top, the formation energy is 7.75 eV at a charge of −1, 9.45 eV at −2 and 11.51 eV at −3. By these runs those charges are never stable, and in a larger cell the defect may not keep them.", "At a charge of +3 it has in effect become N on Ga's site beside a vacancy of N. No barrier to that change was calculated, so a plain vacancy may persist, with other levels. Only the nearest neighbours are listed, so longer bonds may be left out.", "The remaining notes are on the crystal's structure and ground state.", "At its size, the gap in r²SCAN is typically 20 to 40% too narrow, by our tests, and can be under half the real one."]}, "run_times": {"this_property": ["Our DFT code, r²SCAN single point (8 atoms, 5×5×5 k-mesh): 7 s on 4 vCPUs (AMD EPYC).", "Our DFT code, HSE06 single point (8 atoms, 147 k-points): 8.5 min on 16 vCPUs (AMD EPYC).", "Our DFT code, r²SCAN single point with band energies (8 atoms, 6×6×6 k-mesh, bands at 4 k-points): 8 s on 4 vCPUs (AMD EPYC).", "Our DFT code, r²SCAN DFPT Γ-point phonons, permittivity and Born charges with their ground state (8 atoms, 400 k-points, further k-points of its own for the field's response): 30 s on 16 vCPUs (AMD EPYC).", "pydefect, finite-size charge corrections, 50 runs: 2 to 4 s each on 4 vCPUs, summing to 2.1 min.", "Its runs, timed or not, include those on the perfect crystal, and any on an element, but not those behind its hull of competing phases."]}}